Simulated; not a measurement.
{"formula": "MnSnF6", "space_group": "Fm-3m", "property": "altermagnetism and spin splitting", "method": {"name": "r²SCAN+U (U = 1.7 eV on Mn)", "program": "dft", "known_error": "Its classing of a given order agreed with a second analysis for all 137 antiferromagnets in our tests, so it is as sure as the calculated order and structure."}, "notes": ["The values leave out spin–orbit coupling.", "The remaining notes are on the crystal's structure and ground state.", "In our tests on five chlorides and bromides, the gap in r²SCAN with a U was up to 1.5 eV too narrow. We have tested no fluoride, whose gap may be several eV too narrow.", "r²SCAN+U can choose the wrong magnetic order, or give one to a crystal that really has none."], "caution": "The crystal's structure or ground state is in some doubt; see the notes after the results.", "values": {"is_altermagnet": false, "largest_spin_moment_within_a_sphere_μB": 4.27}, "structure": {"cell": {"a": 8.143}, "sites": [["Mn", "4a", 0, 0, 0], ["Sn", "4b", 0.5, 0.5, 0.5], ["F", "24e", 0.258, 0, 0]], "relaxed_in": "r²SCAN+U (U = 1.7 eV on Mn)", "starting_structure": "a calculated one from the Alexandria database"}, "ground_state": {"method": "r²SCAN+U", "program": "dft", "energy_above_hull_meV_per_atom": 11, "magnetic_order": "antiferromagnetic"}, "notes_on_the_results": {"notes": ["In the calculated order, spins are opposed in 2/3 of the Mn–Mn pairs at 5.76 Å and in none at 8.14 Å. The real crystal's pattern can be another.", "It isn't an altermagnet, since a translation takes one spin's atoms to the other's, which makes the two spins' bands the same at every k-point. None of the orders that were searched is one.", "The remaining notes are on the crystal's structure and ground state.", "The crystal lies 11 meV per atom above another structure of this formula, one from the Materials Project in space group R-3."]}}